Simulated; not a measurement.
{"material": "amorphous Hf₀.₉Ta₀.₁O₁.₄₉N₀.₃₇ on GaN", "family": "amorphous insulators on GaN and silicon carbide", "design": {"channel": "GaN", "host": "Hf", "guest": "Ta", "share": 0.1, "nitrogen": 0.2}, "what": "one periodic stack of partly crystallised Hf₀.₉Ta₀.₁O₁.₄₉N₀.₃₇ and GaN(0001), with two interfaces", "formula": "Ga120Hf34Ta4H18N136O63", "method": "Quenched from the melt with the learned potential PET-MAD, and partly relaxed in r²SCAN with the channel's inner planes held. The barriers use this stack's line-up, HSE06 edges for the channel, and dielectric-dependent PBE0 edges for the vibrating glass. The channel is two mirrored halves, whose backs are capped with hydrogen and face each other across a gap.", "check_against_measurements": {"summary": "Barriers for holes were compared with 18 photoemission values from three groups, mostly of simple oxides on GaN. A change of insulator within one group's values was 0.63 eV off, against 1.03 eV for predicting no change, but among the metal oxides alone it was hardly better than predicting no change. Barriers for electrons failed the same check (1.6 eV off, no better than no change), and oxynitrides, the interface's own dipole and the other properties are unchecked.", "properties": {"barrier for holes": {"bar": "missed, with an error in a change of 0.63 eV, where 0.5 was allowed and predicting no change gives 1.03", "least_change_taken_as_resolved": "0.65 eV"}}, "failed": {"barrier for electrons": "an error in a change of 1.63 eV, against a bar of 0.50 and 1.60 for predicting no change"}}, "known_limit": "Against 12 measured cases on GaN and SiC, ten of this method's conduction edges were within about 0.8 eV, as often high as low. MgO's was about 3 eV too low, and that of an oxide of Al and Ti 1.5 eV too high. So a change in the barrier for electrons between insulators was no better than predicting none.", "caveats": ["By our own rule, a cell is partly crystallised if its cations' strongest Bragg peak is over half a perfect crystal's. Glassy ones have 0.15 to 0.4 of it, and some lie between.", "The hybrid's gaps of these glasses can miss those of real films by about 2 eV either way. Silica's is 9.9 eV against a measured 8.9 (Afanas'ev and Stesmans, 2000), and MgO's barriers on GaN are 2.3 eV for holes and 0.1 for electrons, against a measured 1.2 and 2.8 (Supardan and colleagues, 2019)."], "against_photoemission": "This very pair wasn't compared. In the check's HfO₂ on GaN, the barrier for holes is 0.31 eV above the median of 2 series of measurements (whose values span 1.3 eV). Nitrogen moves the valence edge, and this design may miss by another amount.", "quench_ps": 13.8, "partly_crystallised": true, "strongest_bragg_peak_of_the_cations": 0.507, "barriers_ev": {"electrons": 0.864, "holes": 0.561}, "r2scan_gap_at_one_k_point_ev": 2.354, "largest_force_left_ev_angstrom": 0.168, "structure_from_learned_potential": {"lattice_angstrom": [[9.567, 5.524, 0.0], [-9.567, 5.524, 0.0], [0.0, 0.0, 44.43]], "sites_fractional": [["Ga", 0.9966, 0.5025, 0.6313], ["Ga", 0.1714, 0.8398, 0.6317], ["Ga", 0.0024, 0.0041, 0.6312], ["Ga", 0.1684, 0.339, 0.6317], ["Ga", 0.3354, 0.6719, 0.6318], ["Ga", 0.3352, 0.1737, 0.6323], ["Ga", 0.4996, 0.5041, 0.6285], ["Ga", 0.6708, 0.8405, 0.6326], ["Ga", 0.5015, 0.0048, 0.6298], ["Ga", 0.6664, 0.3357, 0.6313], ["Ga", 0.8327, 0.6685, 0.6336], ["Ga", 0.8372, 0.1717, 0.6297], ["N", 0.1658, 0.6698, 0.6176], ["N", 0.3352, 0.0066, 0.6167], ["N", 0.1675, 0.1718, 0.6175], ["N", 0.3326, 0.5046, 0.6163], ["N", 0.5029, 0.8374, 0.617], ["N", 0.5018, 0.3373, 0.6165], ["N", 0.669, 0.6728, 0.6173], ["N", 0.8359, 0.0041, 0.6168], ["N", 0.6691, 0.1698, 0.6165], ["N", 0.8325, 0.5039, 0.6173], ["N", 0.0008, 0.8355, 0.6178], ["N", 0.0031, 0.3391, 0.6167], ["Ga", 0.1665, 0.6671, 0.5734], ["Ga", 0.3332, 0.0008, 0.5729], ["Ga", 0.1669, 0.1674, 0.5734], ["Ga", 0.3327, 0.5005, 0.5727], ["Ga", 0.5006, 0.8335, 0.5731], ["Ga", 0.5002, 0.3332, 0.5728], ["Ga", 0.6679, 0.6682, 0.5733], ["Ga", 0.8334, 0.9999, 0.5729], ["Ga", 0.6669, 0.167, 0.5727], ["Ga", 0.8333, 0.5009, 0.5733], ["Ga", 0.9998, 0.8331, 0.5736], ["Ga", 0.0009, 0.3344, 0.5728], ["N", 0.0, 0.5, 0.5586], ["N", 0.1667, 0.8333, 0.5586], ["N", 0.0, 0.0, 0.5586], ["N", 0.1667, 0.3333, 0.5586], ["N", 0.3333, 0.6667, 0.5586], ["N", 0.3333, 0.1667, 0.5586], ["N", 0.5, 0.5, 0.5586], ["N", 0.6667, 0.8333, 0.5586], ["N", 0.5, 0.0, 0.5586], ["N", 0.6667, 0.3333, 0.5586], ["N", 0.8333, 0.6667, 0.5586], ["N", 0.8333, 0.1667, 0.5586], ["Ga", 0.0, 0.5, 0.5146], ["Ga", 0.1667, 0.8333, 0.5146], ["Ga", 0.0, 0.0, 0.5146], ["Ga", 0.1667, 0.3333, 0.5146], ["Ga", 0.3333, 0.6667, 0.5146], ["Ga", 0.3333, 0.1667, 0.5146], ["Ga", 0.5, 0.5, 0.5146], ["Ga", 0.6667, 0.8333, 0.5146], ["Ga", 0.5, 0.0, 0.5146], ["Ga", 0.6667, 0.3333, 0.5146], ["Ga", 0.8333, 0.6667, 0.5146], ["Ga", 0.8333, 0.1667, 0.5146], ["N", 0.1667, 0.6667, 0.5002], ["N", 0.3333, 1.0, 0.5002], ["N", 0.1667, 0.1667, 0.5002], ["N", 0.3333, 0.5, 0.5002], ["N", 0.5, 0.8333, 0.5002], ["N", 0.5, 0.3333, 0.5002], ["N", 0.6667, 0.6667, 0.5002], ["N", 0.8333, 1.0, 0.5002], ["N", 0.6667, 0.1667, 0.5002], ["N", 0.8333, 0.5, 0.5002], ["N", 0.0, 0.8333, 0.5002], ["N", 1.0, 0.3333, 0.5002], ["Ga", 0.1667, 0.6667, 0.4561], ["Ga", 0.3333, 1.0, 0.4561], ["Ga", 0.1667, 0.1667, 0.4561], ["Ga", 0.3333, 0.5, 0.4561], ["Ga", 0.5, 0.8333, 0.4561], ["Ga", 0.5, 0.3333, 0.4561], ["Ga", 0.6667, 0.6667, 0.4561], ["Ga", 0.8333, 1.0, 0.4561], ["Ga", 0.6667, 0.1667, 0.4561], ["Ga", 0.8333, 0.5, 0.4561], ["Ga", 0.0, 0.8333, 0.4561], ["Ga", 1.0, 0.3333, 0.4561], ["N", 0.0, 0.5, 0.4417], ["N", 0.1667, 0.8333, 0.4417], ["N", 0.0, 0.0, 0.4417], ["N", 0.1667, 0.3333, 0.4417], ["N", 0.3333, 0.6667, 0.4417], ["N", 0.3333, 0.1667, 0.4417], ["N", 0.5, 0.5, 0.4417], ["N", 0.6667, 0.8333, 0.4417], ["N", 0.5, 0.0, 0.4417], ["N", 0.6667, 0.3333, 0.4417], ["N", 0.8333, 0.6667, 0.4417], ["N", 0.8333, 0.1667, 0.4417], ["Ga", 0.0, 0.5, 0.3977], ["Ga", 0.1667, 0.8333, 0.3977], ["Ga", 0.0, 0.0, 0.3977], ["Ga", 0.1667, 0.3333, 0.3977], ["Ga", 0.3333, 0.6667, 0.3977], ["Ga", 0.3333, 0.1667, 0.3977], ["Ga", 0.5, 0.5, 0.3977], ["Ga", 0.6667, 0.8333, 0.3977], ["Ga", 0.5, 0.0, 0.3977], ["Ga", 0.6667, 0.3333, 0.3977], ["Ga", 0.8333, 0.6667, 0.3977], ["Ga", 0.8333, 0.1667, 0.3977], ["N", 0.1667, 0.6667, 0.3833], ["N", 0.3333, 1.0, 0.3833], ["N", 0.1667, 0.1667, 0.3833], ["N", 0.3333, 0.5, 0.3833], ["N", 0.5, 0.8333, 0.3833], ["N", 0.5, 0.3333, 0.3833], ["N", 0.6667, 0.6667, 0.3833], ["N", 0.8333, 1.0, 0.3833], ["N", 0.6667, 0.1667, 0.3833], ["N", 0.8333, 0.5, 0.3833], ["N", 0.0, 0.8333, 0.3833], ["N", 1.0, 0.3333, 0.3833], ["H", 0.3333, 1.0, 0.3603], ["H", 0.1667, 0.1667, 0.3603], ["H", 0.3333, 0.5, 0.3603], ["H", 0.5, 0.8333, 0.3603], ["H", 0.6667, 0.6667, 0.3603], ["H", 0.6667, 0.1667, 0.3603], ["H", 0.8333, 0.5, 0.3603], ["H", 0.0, 0.8333, 0.3603], ["H", 1.0, 0.3333, 0.3603], ["Ga", 0.9966, 0.4965, 0.9999], ["Ga", 0.1653, 0.8263, 0.0031], ["Ga", 0.0006, 0.9978, 0.0013], ["Ga", 0.1617, 0.3286, 0.9959], ["Ga", 0.3267, 0.6645, 0.9993], ["Ga", 0.3291, 0.163, 0.0006], ["Ga", 0.4967, 0.5024, 0.9971], ["Ga", 0.6607, 0.8328, 0.0026], ["Ga", 0.4966, 0.0022, 0.0027], ["Ga", 0.6662, 0.331, 0.0008], ["Ga", 0.8283, 0.6659, 0.0021], ["Ga", 0.8344, 0.1661, 0.9995], ["N", 0.1627, 0.6603, 0.0158], ["N", 0.3289, 0.998, 0.016], ["N", 0.1656, 0.167, 0.0144], ["N", 0.3287, 0.4974, 0.012], ["N", 0.4926, 0.8318, 0.0151], ["N", 0.4977, 0.3347, 0.0123], ["N", 0.6585, 0.6639, 0.0153], ["N", 0.8324, 0.9979, 0.014], ["N", 0.6679, 0.1653, 0.0152], ["N", 0.8297, 0.4992, 0.0147], ["N", 0.9985, 0.8306, 0.0151], ["N", 0.0002, 0.3311, 0.0143], ["Ga", 0.1664, 0.6652, 0.059], ["Ga", 0.3328, 0.0001, 0.0594], ["Ga", 0.1669, 0.1678, 0.0582], ["Ga", 0.3324, 0.4991, 0.057], ["Ga", 0.4982, 0.8326, 0.0589], ["Ga", 0.4998, 0.3343, 0.0576], ["Ga", 0.6647, 0.6654, 0.0588], ["Ga", 0.8336, 0.0005, 0.0585], ["Ga", 0.6677, 0.1667, 0.0588], ["Ga", 0.8335, 0.4998, 0.0585], ["Ga", 0.9999, 0.8333, 0.059], ["Ga", 0.001, 0.3332, 0.0578], ["N", 0.0, 0.5, 0.0729], ["N", 0.1667, 0.8333, 0.0729], ["N", 0.0, 0.0, 0.0729], ["N", 0.1667, 0.3333, 0.0729], ["N", 0.3333, 0.6667, 0.0729], ["N", 0.3333, 0.1667, 0.0729], ["N", 0.5, 0.5, 0.0729], ["N", 0.6667, 0.8333, 0.0729], ["N", 0.5, 0.0, 0.0729], ["N", 0.6667, 0.3333, 0.0729], ["N", 0.8333, 0.6667, 0.0729], ["N", 0.8333, 0.1667, 0.0729], ["Ga", 0.0, 0.5, 0.1169], ["Ga", 0.1667, 0.8333, 0.1169], ["Ga", 0.0, 0.0, 0.1169], ["Ga", 0.1667, 0.3333, 0.1169], ["Ga", 0.3333, 0.6667, 0.1169], ["Ga", 0.3333, 0.1667, 0.1169], ["Ga", 0.5, 0.5, 0.1169], ["Ga", 0.6667, 0.8333, 0.1169], ["Ga", 0.5, 0.0, 0.1169], ["Ga", 0.6667, 0.3333, 0.1169], ["Ga", 0.8333, 0.6667, 0.1169], ["Ga", 0.8333, 0.1667, 0.1169], ["N", 0.1667, 0.6667, 0.1313], ["N", 0.3333, 1.0, 0.1313], ["N", 0.1667, 0.1667, 0.1313], ["N", 0.3333, 0.5, 0.1313], ["N", 0.5, 0.8333, 0.1313], ["N", 0.5, 0.3333, 0.1313], ["N", 0.6667, 0.6667, 0.1313], ["N", 0.8333, 1.0, 0.1313], ["N", 0.6667, 0.1667, 0.1313], ["N", 0.8333, 0.5, 0.1313], ["N", 0.0, 0.8333, 0.1313], ["N", 1.0, 0.3333, 0.1313], ["Ga", 0.1667, 0.6667, 0.1754], ["Ga", 0.3333, 1.0, 0.1754], ["Ga", 0.1667, 0.1667, 0.1754], ["Ga", 0.3333, 0.5, 0.1754], ["Ga", 0.5, 0.8333, 0.1754], ["Ga", 0.5, 0.3333, 0.1754], ["Ga", 0.6667, 0.6667, 0.1754], ["Ga", 0.8333, 1.0, 0.1754], ["Ga", 0.6667, 0.1667, 0.1754], ["Ga", 0.8333, 0.5, 0.1754], ["Ga", 0.0, 0.8333, 0.1754], ["Ga", 1.0, 0.3333, 0.1754], ["N", 0.0, 0.5, 0.1898], ["N", 0.1667, 0.8333, 0.1898], ["N", 0.0, 0.0, 0.1898], ["N", 0.1667, 0.3333, 0.1898], ["N", 0.3333, 0.6667, 0.1898], ["N", 0.3333, 0.1667, 0.1898], ["N", 0.5, 0.5, 0.1898], ["N", 0.6667, 0.8333, 0.1898], ["N", 0.5, 0.0, 0.1898], ["N", 0.6667, 0.3333, 0.1898], ["N", 0.8333, 0.6667, 0.1898], ["N", 0.8333, 0.1667, 0.1898], ["Ga", 0.0, 0.5, 0.2338], ["Ga", 0.1667, 0.8333, 0.2338], ["Ga", 0.0, 0.0, 0.2338], ["Ga", 0.1667, 0.3333, 0.2338], ["Ga", 0.3333, 0.6667, 0.2338], ["Ga", 0.3333, 0.1667, 0.2338], ["Ga", 0.5, 0.5, 0.2338], ["Ga", 0.6667, 0.8333, 0.2338], ["Ga", 0.5, 0.0, 0.2338], ["Ga", 0.6667, 0.3333, 0.2338], ["Ga", 0.8333, 0.6667, 0.2338], ["Ga", 0.8333, 0.1667, 0.2338], ["N", 0.1667, 0.6667, 0.2482], ["N", 0.3333, 1.0, 0.2482], ["N", 0.1667, 0.1667, 0.2482], ["N", 0.3333, 0.5, 0.2482], ["N", 0.5, 0.8333, 0.2482], ["N", 0.5, 0.3333, 0.2482], ["N", 0.6667, 0.6667, 0.2482], ["N", 0.8333, 1.0, 0.2482], ["N", 0.6667, 0.1667, 0.2482], ["N", 0.8333, 0.5, 0.2482], ["N", 0.0, 0.8333, 0.2482], ["N", 1.0, 0.3333, 0.2482], ["H", 0.3333, 1.0, 0.2712], ["H", 0.1667, 0.1667, 0.2712], ["H", 0.3333, 0.5, 0.2712], ["H", 0.5, 0.8333, 0.2712], ["H", 0.6667, 0.6667, 0.2712], ["H", 0.6667, 0.1667, 0.2712], ["H", 0.8333, 0.5, 0.2712], ["H", 0.0, 0.8333, 0.2712], ["H", 1.0, 0.3333, 0.2712], ["O", 0.6664, 0.318, 0.9032], ["O", 0.0664, 0.0056, 0.9004], ["O", 0.729, 0.9956, 0.7987], ["Hf", 0.2187, 0.8314, 0.751], ["Hf", 0.9105, 0.7958, 0.8891], ["Hf", 0.3196, 0.4124, 0.924], ["N", 0.3305, 0.6833, 0.6743], ["N", 0.1518, 0.7162, 0.7919], ["Hf", 0.0718, 0.0358, 0.7524], ["O", 0.9843, 0.4762, 0.6736], ["N", 0.0242, 0.5283, 0.8405], ["N", 0.2708, 0.9747, 0.8424], ["Hf", 0.4504, 0.5768, 0.7571], ["Hf", 0.3979, 0.956, 0.8733], ["N", 0.6957, 0.4755, 0.8394], ["O", 0.8296, 0.001, 0.8575], ["O", 0.6775, 0.3181, 0.6719], ["Hf", 0.9182, 0.0275, 0.8173], ["O", 0.1161, 0.1084, 0.8418], ["N", 0.3195, 0.0421, 0.9031], ["O", 0.5403, 0.8922, 0.8564], ["O", 0.1658, 0.8101, 0.9612], ["O", 0.926, 0.8718, 0.7955], ["N", 0.4976, 0.1869, 0.7341], ["Hf", 0.249, 0.2904, 0.8147], ["O", 0.9662, 0.139, 0.7346], ["O", 0.4742, 0.9839, 0.7956], ["Hf", 0.1272, 0.6383, 0.9295], ["Hf", 0.8494, 0.0234, 0.699], ["Hf", 0.5708, 0.0713, 0.7532], ["O", 0.4913, 0.5102, 0.6707], ["O", 0.9903, 0.9963, 0.6735], ["O", 0.899, 0.8927, 0.7258], ["Ta", 0.6821, 0.7052, 0.9344], ["N", 0.1628, 0.306, 0.9533], ["O", 0.346, 0.6856, 0.8327], ["Hf", 0.5029, 0.1733, 0.9311], ["Hf", 0.1671, 0.5281, 0.6958], ["Hf", 0.0348, 0.3835, 0.8726], ["N", 0.4112, 0.9102, 0.7307], ["O", 0.3294, 0.1298, 0.9592], ["O", 0.8575, 0.1772, 0.9576], ["Hf", 0.9975, 0.1426, 0.9301], ["O", 0.1872, 0.9748, 0.7242], ["Hf", 0.0009, 0.8269, 0.696], ["N", 0.7255, 0.6178, 0.901], ["O", 0.8223, 0.8805, 0.9179], ["O", 0.3855, 0.2629, 0.8484], ["O", 0.0276, 0.0061, 0.9594], ["O", 0.4162, 0.2982, 0.9093], ["N", 0.3438, 0.1946, 0.6745], ["O", 0.6673, 0.3029, 0.9595], ["O", 0.8577, 0.1785, 0.6719], ["Hf", 0.6465, 0.6545, 0.6942], ["O", 0.2281, 0.5203, 0.9013], ["O", 0.5198, 0.4667, 0.7265], ["O", 0.7119, 0.099, 0.7211], ["Hf", 0.1615, 0.9591, 0.9374], ["O", 0.6037, 0.5577, 0.7794], ["O", 0.4483, 0.5075, 0.8787], ["O", 0.4091, 0.275, 0.7909], ["O", 0.9285, 0.7676, 0.8448], ["Ta", 0.2453, 0.1422, 0.8778], ["Ta", 0.163, 0.5633, 0.8126], ["O", 0.1879, 0.3648, 0.6743], ["Hf", 0.8054, 0.3036, 0.6981], ["Ta", 0.5551, 0.8484, 0.8129], ["Hf", 0.73, 0.097, 0.8714], ["Hf", 0.9661, 0.5397, 0.7529], ["O", 0.6507, 0.2623, 0.7903], ["O", 0.6293, 0.8299, 0.9612], ["O", 0.561, 0.1364, 0.8515], ["O", 0.3288, 0.7823, 0.9001], ["Hf", 0.8149, 0.4031, 0.8212], ["Hf", 0.5865, 0.366, 0.7581], ["O", 0.1795, 0.8677, 0.6734], ["O", 0.0041, 0.7273, 0.7366], ["O", 0.6353, 0.7392, 0.8259], ["O", 0.5424, 0.742, 0.9086], ["Hf", 0.448, 0.1383, 0.8161], ["O", 0.277, 0.4552, 0.7857], ["N", 0.8257, 0.673, 0.6767], ["O", 0.2226, 0.2276, 0.736], ["O", 0.1693, 0.6403, 0.7332], ["O", 0.4666, 0.7418, 0.7792], ["O", 0.8506, 0.2602, 0.844], ["O", 0.1935, 0.9773, 0.7807], ["O", 0.55, 0.7237, 0.7253], ["Hf", 0.3351, 0.3419, 0.6987], ["O", 0.854, 0.5571, 0.7897], ["O", 0.0501, 0.7662, 0.9113], ["N", 0.9908, 0.4962, 0.9581], ["O", 0.4948, 0.5267, 0.9532], ["O", 0.9763, 0.4898, 0.9008], ["Hf", 0.4896, 0.8375, 0.6961], ["O", 0.2764, 0.4748, 0.7274], ["Hf", 0.8422, 0.3392, 0.9324], ["Hf", 0.4018, 0.656, 0.8752], ["Hf", 0.1034, 0.8491, 0.8159], ["O", 0.4915, 0.0109, 0.9607], ["O", 0.5695, 0.0368, 0.9069], ["Hf", 0.3684, 0.0534, 0.6981], ["O", 0.4901, 0.9995, 0.6721], ["O", 0.3182, 0.6853, 0.9566], ["O", 0.0175, 0.4226, 0.7836], ["O", 0.9891, 0.3865, 0.7265], ["O", 0.7961, 0.6881, 0.9626], ["O", 0.7728, 0.4192, 0.7346], ["O", 0.1696, 0.2568, 0.8948], ["Hf", 0.1031, 0.3248, 0.7539], ["Hf", 0.4853, 0.8519, 0.9368], ["N", 0.8936, 0.2175, 0.9012], ["Hf", 0.7492, 0.6485, 0.8128], ["Hf", 0.5932, 0.4347, 0.8802], ["N", 0.6734, 0.848, 0.6765], ["O", 0.1797, 0.4018, 0.8399], ["N", 0.0721, 0.1747, 0.7886]]}, "structure_after_r2scan": {"lattice_angstrom": [[9.567, 5.524, 0.0], [-9.567, 5.524, 0.0], [0.0, 0.0, 44.43]], "sites_fractional": [["Ga", 0.995, 0.4962, 0.6314], ["Ga", 0.1697, 0.8351, 0.6313], ["Ga", 0.001, 0.9985, 0.6314], ["Ga", 0.1681, 0.3328, 0.6314], ["Ga", 0.3319, 0.6652, 0.631], ["Ga", 0.3348, 0.169, 0.6325], ["Ga", 0.4988, 0.4993, 0.6292], ["Ga", 0.6687, 0.8341, 0.632], ["Ga", 0.4998, 0.0004, 0.6298], ["Ga", 0.6658, 0.3307, 0.6314], ["Ga", 0.8309, 0.6627, 0.6323], ["Ga", 0.8364, 0.1659, 0.6297], ["N", 0.1629, 0.6648, 0.6174], ["N", 0.3339, 0.0022, 0.6166], ["N", 0.1665, 0.1661, 0.6175], ["N", 0.332, 0.4989, 0.6162], ["N", 0.5007, 0.8328, 0.6169], ["N", 0.5016, 0.3333, 0.6167], ["N", 0.6668, 0.6672, 0.6167], ["N", 0.835, 0.9987, 0.6166], ["N", 0.6684, 0.1648, 0.6165], ["N", 0.8317, 0.4977, 0.6169], ["N", 1.0, 0.8314, 0.6174], ["N", 0.0027, 0.3338, 0.6168], ["Ga", 0.1659, 0.6665, 0.5734], ["Ga", 0.3331, 0.0005, 0.573], ["Ga", 0.1667, 0.1666, 0.5734], ["Ga", 0.3329, 0.4999, 0.5727], ["Ga", 0.5005, 0.8332, 0.5731], ["Ga", 0.5003, 0.333, 0.573], ["Ga", 0.6672, 0.6672, 0.5731], ["Ga", 0.8334, 0.9994, 0.573], ["Ga", 0.6669, 0.1665, 0.5728], ["Ga", 0.8332, 0.5, 0.5732], ["Ga", 0.9998, 0.8329, 0.5735], ["Ga", 0.0009, 0.3339, 0.5729], ["N", 0.0, 0.5, 0.5586], ["N", 0.1667, 0.8333, 0.5586], ["N", 0.0, 0.0, 0.5586], ["N", 0.1667, 0.3333, 0.5586], ["N", 0.3333, 0.6667, 0.5586], ["N", 0.3333, 0.1667, 0.5586], ["N", 0.5, 0.5, 0.5586], ["N", 0.6667, 0.8333, 0.5586], ["N", 0.5, 0.0, 0.5586], ["N", 0.6667, 0.3333, 0.5586], ["N", 0.8333, 0.6667, 0.5586], ["N", 0.8333, 0.1667, 0.5586], ["Ga", 0.0, 0.5, 0.5146], ["Ga", 0.1667, 0.8333, 0.5146], ["Ga", 0.0, 0.0, 0.5146], ["Ga", 0.1667, 0.3333, 0.5146], ["Ga", 0.3333, 0.6667, 0.5146], ["Ga", 0.3333, 0.1667, 0.5146], ["Ga", 0.5, 0.5, 0.5146], ["Ga", 0.6667, 0.8333, 0.5146], ["Ga", 0.5, 0.0, 0.5146], ["Ga", 0.6667, 0.3333, 0.5146], ["Ga", 0.8333, 0.6667, 0.5146], ["Ga", 0.8333, 0.1667, 0.5146], ["N", 0.1667, 0.6667, 0.5002], ["N", 0.3333, 1.0, 0.5002], ["N", 0.1667, 0.1667, 0.5002], ["N", 0.3333, 0.5, 0.5002], ["N", 0.5, 0.8333, 0.5002], ["N", 0.5, 0.3333, 0.5002], ["N", 0.6667, 0.6667, 0.5002], ["N", 0.8333, 1.0, 0.5002], ["N", 0.6667, 0.1667, 0.5002], ["N", 0.8333, 0.5, 0.5002], ["N", 0.0, 0.8333, 0.5002], ["N", 1.0, 0.3333, 0.5002], ["Ga", 0.1667, 0.6667, 0.4561], ["Ga", 0.3333, 1.0, 0.4561], ["Ga", 0.1667, 0.1667, 0.4561], ["Ga", 0.3333, 0.5, 0.4561], ["Ga", 0.5, 0.8333, 0.4561], ["Ga", 0.5, 0.3333, 0.4561], ["Ga", 0.6667, 0.6667, 0.4561], ["Ga", 0.8333, 1.0, 0.4561], ["Ga", 0.6667, 0.1667, 0.4561], ["Ga", 0.8333, 0.5, 0.4561], ["Ga", 0.0, 0.8333, 0.4561], ["Ga", 1.0, 0.3333, 0.4561], ["N", 0.0, 0.5, 0.4417], ["N", 0.1667, 0.8333, 0.4417], ["N", 0.0, 0.0, 0.4417], ["N", 0.1667, 0.3333, 0.4417], ["N", 0.3333, 0.6667, 0.4417], ["N", 0.3333, 0.1667, 0.4417], ["N", 0.5, 0.5, 0.4417], ["N", 0.6667, 0.8333, 0.4417], ["N", 0.5, 0.0, 0.4417], ["N", 0.6667, 0.3333, 0.4417], ["N", 0.8333, 0.6667, 0.4417], ["N", 0.8333, 0.1667, 0.4417], ["Ga", 0.0, 0.5, 0.3977], ["Ga", 0.1667, 0.8333, 0.3977], ["Ga", 0.0, 0.0, 0.3977], ["Ga", 0.1667, 0.3333, 0.3977], ["Ga", 0.3333, 0.6667, 0.3977], ["Ga", 0.3333, 0.1667, 0.3977], ["Ga", 0.5, 0.5, 0.3977], ["Ga", 0.6667, 0.8333, 0.3977], ["Ga", 0.5, 0.0, 0.3977], ["Ga", 0.6667, 0.3333, 0.3977], ["Ga", 0.8333, 0.6667, 0.3977], ["Ga", 0.8333, 0.1667, 0.3977], ["N", 0.1667, 0.6667, 0.3833], ["N", 0.3333, 1.0, 0.3833], ["N", 0.1667, 0.1667, 0.3833], ["N", 0.3333, 0.5, 0.3833], ["N", 0.5, 0.8333, 0.3833], ["N", 0.5, 0.3333, 0.3833], ["N", 0.6667, 0.6667, 0.3833], ["N", 0.8333, 1.0, 0.3833], ["N", 0.6667, 0.1667, 0.3833], ["N", 0.8333, 0.5, 0.3833], ["N", 0.0, 0.8333, 0.3833], ["N", 1.0, 0.3333, 0.3833], ["H", 0.3333, 1.0, 0.3603], ["H", 0.1667, 0.1667, 0.3603], ["H", 0.3333, 0.5, 0.3603], ["H", 0.5, 0.8333, 0.3603], ["H", 0.6667, 0.6667, 0.3603], ["H", 0.6667, 0.1667, 0.3603], ["H", 0.8333, 0.5, 0.3603], ["H", 0.0, 0.8333, 0.3603], ["H", 1.0, 0.3333, 0.3603], ["Ga", 0.9996, 0.4998, 0.9987], ["Ga", 0.1671, 0.8285, 0.0023], ["Ga", 0.0042, 0.0007, 0.0018], ["Ga", 0.1666, 0.3331, 0.9973], ["Ga", 0.3293, 0.6669, 0.999], ["Ga", 0.3321, 0.1662, 0.0006], ["Ga", 0.5015, 0.506, 0.9981], ["Ga", 0.6639, 0.8361, 0.0029], ["Ga", 0.4985, 0.0047, 0.0023], ["Ga", 0.6698, 0.3334, 0.001], ["Ga", 0.8313, 0.6674, 0.0019], ["Ga", 0.8378, 0.1697, 0.9996], ["N", 0.1653, 0.6632, 0.0153], ["N", 0.3305, 0.9998, 0.0158], ["N", 0.1693, 0.1701, 0.015], ["N", 0.3335, 0.5019, 0.0128], ["N", 0.4947, 0.8344, 0.015], ["N", 0.5013, 0.3369, 0.0127], ["N", 0.6634, 0.668, 0.0155], ["N", 0.8359, 0.0015, 0.0142], ["N", 0.67, 0.1667, 0.0151], ["N", 0.8332, 0.5012, 0.0146], ["N", 0.001, 0.8324, 0.0151], ["N", 0.0029, 0.3352, 0.0143], ["Ga", 0.1664, 0.6654, 0.0586], ["Ga", 0.3328, 0.0001, 0.0591], ["Ga", 0.1675, 0.1683, 0.0584], ["Ga", 0.333, 0.5, 0.0573], ["Ga", 0.4981, 0.8328, 0.0587], ["Ga", 0.5002, 0.3345, 0.0577], ["Ga", 0.6655, 0.666, 0.0589], ["Ga", 0.8341, 0.001, 0.0585], ["Ga", 0.6678, 0.1667, 0.0588], ["Ga", 0.834, 0.5001, 0.0584], ["Ga", 0.0002, 0.8333, 0.0589], ["Ga", 0.0012, 0.334, 0.0578], ["N", 0.0, 0.5, 0.0729], ["N", 0.1667, 0.8333, 0.0729], ["N", 0.0, 0.0, 0.0729], ["N", 0.1667, 0.3333, 0.0729], ["N", 0.3333, 0.6667, 0.0729], ["N", 0.3333, 0.1667, 0.0729], ["N", 0.5, 0.5, 0.0729], ["N", 0.6667, 0.8333, 0.0729], ["N", 0.5, 0.0, 0.0729], ["N", 0.6667, 0.3333, 0.0729], ["N", 0.8333, 0.6667, 0.0729], ["N", 0.8333, 0.1667, 0.0729], ["Ga", 0.0, 0.5, 0.1169], ["Ga", 0.1667, 0.8333, 0.1169], ["Ga", 0.0, 0.0, 0.1169], ["Ga", 0.1667, 0.3333, 0.1169], ["Ga", 0.3333, 0.6667, 0.1169], ["Ga", 0.3333, 0.1667, 0.1169], ["Ga", 0.5, 0.5, 0.1169], ["Ga", 0.6667, 0.8333, 0.1169], ["Ga", 0.5, 0.0, 0.1169], ["Ga", 0.6667, 0.3333, 0.1169], ["Ga", 0.8333, 0.6667, 0.1169], ["Ga", 0.8333, 0.1667, 0.1169], ["N", 0.1667, 0.6667, 0.1313], ["N", 0.3333, 1.0, 0.1313], ["N", 0.1667, 0.1667, 0.1313], ["N", 0.3333, 0.5, 0.1313], ["N", 0.5, 0.8333, 0.1313], ["N", 0.5, 0.3333, 0.1313], ["N", 0.6667, 0.6667, 0.1313], ["N", 0.8333, 1.0, 0.1313], ["N", 0.6667, 0.1667, 0.1313], ["N", 0.8333, 0.5, 0.1313], ["N", 0.0, 0.8333, 0.1313], ["N", 1.0, 0.3333, 0.1313], ["Ga", 0.1667, 0.6667, 0.1754], ["Ga", 0.3333, 1.0, 0.1754], ["Ga", 0.1667, 0.1667, 0.1754], ["Ga", 0.3333, 0.5, 0.1754], ["Ga", 0.5, 0.8333, 0.1754], ["Ga", 0.5, 0.3333, 0.1754], ["Ga", 0.6667, 0.6667, 0.1754], ["Ga", 0.8333, 1.0, 0.1754], ["Ga", 0.6667, 0.1667, 0.1754], ["Ga", 0.8333, 0.5, 0.1754], ["Ga", 0.0, 0.8333, 0.1754], ["Ga", 1.0, 0.3333, 0.1754], ["N", 0.0, 0.5, 0.1898], ["N", 0.1667, 0.8333, 0.1898], ["N", 0.0, 0.0, 0.1898], ["N", 0.1667, 0.3333, 0.1898], ["N", 0.3333, 0.6667, 0.1898], ["N", 0.3333, 0.1667, 0.1898], ["N", 0.5, 0.5, 0.1898], ["N", 0.6667, 0.8333, 0.1898], ["N", 0.5, 0.0, 0.1898], ["N", 0.6667, 0.3333, 0.1898], ["N", 0.8333, 0.6667, 0.1898], ["N", 0.8333, 0.1667, 0.1898], ["Ga", 0.0, 0.5, 0.2338], ["Ga", 0.1667, 0.8333, 0.2338], ["Ga", 0.0, 0.0, 0.2338], ["Ga", 0.1667, 0.3333, 0.2338], ["Ga", 0.3333, 0.6667, 0.2338], ["Ga", 0.3333, 0.1667, 0.2338], ["Ga", 0.5, 0.5, 0.2338], ["Ga", 0.6667, 0.8333, 0.2338], ["Ga", 0.5, 0.0, 0.2338], ["Ga", 0.6667, 0.3333, 0.2338], ["Ga", 0.8333, 0.6667, 0.2338], ["Ga", 0.8333, 0.1667, 0.2338], ["N", 0.1667, 0.6667, 0.2482], ["N", 0.3333, 1.0, 0.2482], ["N", 0.1667, 0.1667, 0.2482], ["N", 0.3333, 0.5, 0.2482], ["N", 0.5, 0.8333, 0.2482], ["N", 0.5, 0.3333, 0.2482], ["N", 0.6667, 0.6667, 0.2482], ["N", 0.8333, 1.0, 0.2482], ["N", 0.6667, 0.1667, 0.2482], ["N", 0.8333, 0.5, 0.2482], ["N", 0.0, 0.8333, 0.2482], ["N", 1.0, 0.3333, 0.2482], ["H", 0.3333, 1.0, 0.2712], ["H", 0.1667, 0.1667, 0.2712], ["H", 0.3333, 0.5, 0.2712], ["H", 0.5, 0.8333, 0.2712], ["H", 0.6667, 0.6667, 0.2712], ["H", 0.6667, 0.1667, 0.2712], ["H", 0.8333, 0.5, 0.2712], ["H", 0.0, 0.8333, 0.2712], ["H", 1.0, 0.3333, 0.2712], ["O", 0.6673, 0.333, 0.9039], ["O", 0.0826, 0.0352, 0.9033], ["O", 0.7549, 0.0128, 0.8163], ["Hf", 0.2062, 0.8095, 0.7496], ["Hf", 0.914, 0.8343, 0.8867], ["Hf", 0.3292, 0.4396, 0.9272], ["N", 0.3221, 0.6666, 0.6732], ["N", 0.1895, 0.6983, 0.7879], ["Hf", 0.0399, 0.9913, 0.7554], ["O", 0.9809, 0.4614, 0.6735], ["N", 0.0558, 0.5575, 0.8392], ["N", 0.3047, 0.9509, 0.8373], ["Hf", 0.4563, 0.5704, 0.7573], ["Hf", 0.4156, 0.9676, 0.8751], ["N", 0.7223, 0.4969, 0.8403], ["O", 0.8581, 0.9813, 0.8653], ["O", 0.6785, 0.307, 0.6717], ["Hf", 0.9376, 0.0004, 0.8221], ["O", 0.1396, 0.1185, 0.846], ["N", 0.33, 0.0585, 0.9021], ["O", 0.5486, 0.8822, 0.8595], ["O", 0.1677, 0.8134, 0.9602], ["O", 0.8833, 0.8634, 0.7873], ["N", 0.4933, 0.1694, 0.7346], ["Hf", 0.2587, 0.2769, 0.8147], ["O", 0.9544, 0.1075, 0.737], ["O", 0.5108, 0.9893, 0.7949], ["Hf", 0.1273, 0.6486, 0.9274], ["Hf", 0.8433, 0.0074, 0.6989], ["Hf", 0.5609, 0.0448, 0.7504], ["O", 0.4945, 0.5035, 0.6712], ["O", 0.9861, 0.9841, 0.6735], ["O", 0.8707, 0.8563, 0.7233], ["Ta", 0.6937, 0.7142, 0.9351], ["N", 0.1733, 0.3197, 0.9548], ["O", 0.3711, 0.6797, 0.8298], ["Hf", 0.5092, 0.1837, 0.9317], ["Hf", 0.1636, 0.5086, 0.6955], ["Hf", 0.0501, 0.3859, 0.8742], ["N", 0.4002, 0.8903, 0.7291], ["O", 0.3364, 0.1375, 0.9593], ["O", 0.8648, 0.1857, 0.958], ["Hf", 0.0068, 0.1535, 0.9316], ["O", 0.1739, 0.9597, 0.7255], ["Hf", 0.9932, 0.8092, 0.6956], ["N", 0.7373, 0.6462, 0.8985], ["O", 0.8326, 0.8957, 0.922], ["O", 0.4058, 0.259, 0.8502], ["O", 0.039, 0.015, 0.9606], ["O", 0.4194, 0.319, 0.9114], ["N", 0.3426, 0.1849, 0.6746], ["O", 0.6744, 0.3061, 0.9599], ["O", 0.8561, 0.1654, 0.6716], ["Hf", 0.6502, 0.6476, 0.695], ["O", 0.2361, 0.5372, 0.9009], ["O", 0.5201, 0.456, 0.7274], ["O", 0.7078, 0.0803, 0.7196], ["Hf", 0.1673, 0.9663, 0.9369], ["O", 0.6094, 0.5458, 0.7793], ["O", 0.4564, 0.5138, 0.8748], ["O", 0.4102, 0.2532, 0.7912], ["O", 0.9557, 0.8158, 0.8398], ["Ta", 0.2652, 0.1784, 0.882], ["Ta", 0.181, 0.547, 0.8115], ["O", 0.1889, 0.3511, 0.6739], ["Hf", 0.8041, 0.2898, 0.698], ["Ta", 0.5711, 0.8474, 0.8152], ["Hf", 0.7501, 0.0922, 0.8696], ["Hf", 0.9682, 0.5177, 0.7529], ["O", 0.667, 0.2801, 0.7931], ["O", 0.6349, 0.8355, 0.9618], ["O", 0.5858, 0.1364, 0.8522], ["O", 0.3371, 0.795, 0.9015], ["Hf", 0.834, 0.4163, 0.8231], ["Hf", 0.5854, 0.3498, 0.7583], ["O", 0.175, 0.8595, 0.6731], ["O", 0.9938, 0.7029, 0.735], ["O", 0.6549, 0.7408, 0.8277], ["O", 0.5352, 0.7263, 0.9114], ["Hf", 0.4734, 0.1352, 0.8171], ["O", 0.2863, 0.4412, 0.7856], ["N", 0.8222, 0.6611, 0.6748], ["O", 0.2157, 0.2123, 0.735], ["O", 0.1588, 0.6226, 0.7303], ["O", 0.5162, 0.7528, 0.7785], ["O", 0.8713, 0.274, 0.8461], ["O", 0.1447, 0.9106, 0.7829], ["O", 0.5364, 0.707, 0.7233], ["Hf", 0.3344, 0.3311, 0.6998], ["O", 0.8848, 0.5704, 0.7908], ["O", 0.0549, 0.7869, 0.9083], ["N", 0.9952, 0.5033, 0.9568], ["O", 0.5057, 0.5363, 0.9554], ["O", 0.9805, 0.4937, 0.8996], ["Hf", 0.4814, 0.8214, 0.6942], ["O", 0.2752, 0.4637, 0.7282], ["Hf", 0.8465, 0.3447, 0.9315], ["Hf", 0.4116, 0.6619, 0.8746], ["Hf", 0.1277, 0.7982, 0.8198], ["O", 0.4913, 0.0135, 0.9604], ["O", 0.5877, 0.0457, 0.9074], ["Hf", 0.3557, 0.0382, 0.6981], ["O", 0.4796, 0.987, 0.6716], ["O", 0.3221, 0.6848, 0.9564], ["O", 0.0257, 0.4093, 0.784], ["O", 0.9877, 0.361, 0.7264], ["O", 0.8029, 0.6813, 0.962], ["O", 0.7734, 0.4014, 0.7355], ["O", 0.1759, 0.2852, 0.8966], ["Hf", 0.1035, 0.297, 0.7538], ["Hf", 0.491, 0.856, 0.9373], ["N", 0.9018, 0.2201, 0.9012], ["Hf", 0.7629, 0.657, 0.8089], ["Hf", 0.6087, 0.4556, 0.8793], ["N", 0.6687, 0.8355, 0.6755], ["O", 0.1844, 0.3937, 0.8395], ["N", 0.0805, 0.1506, 0.7903]]}, "definitions": "The barrier for holes is the channel's valence edge less the insulator's, and that for electrons is the insulator's conduction edge less the channel's. By our own rule, the glass's valence edge passes over one filled level for every 20 anions, which in oxides usually puts it 0.2 to 0.7 eV under the highest, and with nitrogen can put it further. Its conduction edge passes over up to as many empty levels that are spread over fewer than ten atoms.", "run_times": ["r²SCAN and HSE06 on the channel's crystal (4 atoms): 11 s on 16 vCPUs (Intel Xeon).", "melt, quench and vibrations of the glass with PET-MAD, 6 runs (100 atoms): 793 to 1,960 s each on 4 vCPUs (AMD EPYC, Intel Xeon).", "r²SCAN relaxation of the glass in the DFT code, 6 runs (100 atoms): 188 to 767 s each on 16 vCPUs (AMD EPYC).", "levels of the glass in the DFT code, once with HSE06 and twice with dielectric-dependent PBE0, 6 runs (100 atoms): 461 to 611 s each on 16 vCPUs (AMD EPYC, Intel Xeon).", "melt and quench of the insulator on the channel with PET-MAD, 10 runs (285 atoms): 1,382 to 2,655 s each on 16 vCPUs (AMD EPYC).", "r²SCAN relaxation of the stack in the DFT code, 10 runs (375 atoms): 460 to 937 s each on 16 vCPUs (AMD EPYC, Intel Xeon)."]}